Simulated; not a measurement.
{"formula": "Tb3Ni13B2", "space_group": "P6/mmm", "property": "magnetic moments under pressure", "method": {"name": "r²SCAN, from cells of slightly less and more volume with the shape and atoms relaxed, at 0 K", "program": "our DFT code", "known_error": "In our tests of r²SCAN on three strongly magnetic metals, the net moment's fall with pressure was within 12% of the measured one in two of them, but three times too small in YFe₂, and in 29 crystals whose d ln m/d ln V was 1 or more, another meta-GGA found no magnetic order in half, and typically differed by a factor of two in the rest; none of those tests used our PAW files with 4f in the core."}, "notes": ["The remaining notes are on the crystal's structure and ground state.", "Tb is calculated as trivalent, with its 4f electrons held in the core, so their moment and levels are left out. Its PAW file is pslibrary's, regenerated with an added f projector that was set by agreement with VASP."], "caution": "The crystal's structure or ground state is in some doubt; see the notes after the results.", "values": {"log_moment_slope_with_log_volume": 1.89, "hydrostatic_bulk_modulus_GPa": 170}, "structure": {"cell": {"a": 4.909, "c": 10.799}, "sites": [["Tb", "1a", 0, 0, 0], ["Tb", "2e", 0, 0, 0.3274], ["Ni", "3g", 0.5, 0, 0.5], ["Ni", "4h", "1/3", "2/3", 0.3198], ["Ni", "6i", 0.5, 0, 0.1338], ["B", "2c", "1/3", "2/3", 0]], "relaxed_in": "r²SCAN", "starting_structure": "a measured one from the Crystallography Open Database"}, "ground_state": {"method": "r²SCAN", "program": "our DFT code", "energy_above_hull_meV_per_atom": 3, "magnetic_order_without_4f_moments": "antiferromagnetic", "kind_of_order_is_decided_in_this_method": false}, "notes_on_the_results": {"notes": ["With 2% less and more volume (steps of 0.02 in ln V), and the shape and atoms relaxed, in the same magnetic order, the pressure changes by +3.57 and −3.24 GPa, which is a bulk modulus of 170 GPa. Each 1% of volume changes a by 0.36% and c by 0.28%.", "The integral of the spin density's size, which is 0.23 μB per atom, changes by −3.70% when squeezed and by +3.86% when stretched, so d ln m/d ln V is 1.89.", "The remaining notes are on the crystal's structure and ground state.", "The magnetic order is undecided, since the lowest states are too close to rank with confidence. DFT often gives a metal weak moments, outside its 4f shells, that the real one lacks, so this one's may not be real. In the real crystal, ordered 4f spins can induce such weak moments, and set their order."]}, "run_times": {"this_property": ["Our DFT code, r²SCAN relaxation in a fixed cell, 5 runs (36 atoms, 300 k-points, spin-polarised): from 2.8 min (1 step) to 5.4 min (3 steps) on 16 vCPUs (Intel Xeon), summing to 18 min."]}}